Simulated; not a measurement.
{"formula": "Ba2HfO4", "space_group": "Pbam", "property": "a calculation that gave no result", "of": {"calculation": "a search for hops in a learned potential", "settings": {"ion": "O", "by": "interstitial"}}, "method": {"name": "a search for hops in a learned potential, for the crystal as relaxed in r²SCAN", "program": "UPET 0.3.1, and the DFT code"}, "notes": ["The remaining notes are on the crystal's structure and ground state.", "The gap in r²SCAN is typically 20 to 30% too narrow, by our tests."], "caution": "The crystal's structure or ground state is in some doubt; see the notes after the results.", "structure": {"cell": {"a": 6.434, "b": 10.695, "c": 3.423}, "sites": [["Ba", "4g", 0.0623, 0.3229, 0], ["Hf", "2b", 0, 0, 0.5], ["O", "4g", 0.1966, 0.0477, 0], ["O", "4h", 0.1274, 0.8236, 0.5]], "relaxed_in": "r²SCAN", "starting_structure": "a guess, made by putting other elements into a known structure and scaling its cell"}, "ground_state": {"method": "r²SCAN", "program": "dft", "energy_above_hull_meV_per_atom": 143, "magnetic_order": "none"}, "notes_on_the_results": {"notes": ["No barrier is given for interstitial O, since the learned potential PET-MAD lets the extra O bond to another, as a neutral atom would and an ion wouldn't, so it may have missed the ion's own hops. So DFT had no sound path to calculate. The search ran in the learned potential PET-MAD, in a supercell of 56 atoms that repeats every 9.4 Å, with the crystal's lattice held. The interstitial and its saddles were then relaxed again in a cell of 224 atoms (16.7 Å), whose energies are given. The potential has no notion of charge. The interstitial can rest in several forms. Form A is a pair of O atoms 1.48 Å apart that share one O1 site. Form B, which is 1.80 eV lower, is at (0.42, 0.02, 0.50), with 1 Hf at 2.01 Å, 4 Ba at 2.56 to 2.62 Å and 3 O at 2.56 to 2.81 Å. Form C, which is 1.53 eV lower, is a pair of O atoms 2.84 Å apart that share one O1 site. Energies are counted from the interstitial's lowest form. The interstitial's lowest hops are one from form C to form C, in which 2 atoms move, but not in step, by 1.66 and 1.66 Å, with its saddle at 0.42 eV in the smaller cell; one from form C to form A, in which 3 atoms move, but not in step, by 1.66, 1.36 and 0.86 Å, at 0.44 eV in the smaller cell; one from form B to form C, of 1.66 Å, at 0.49 eV; one from form B to form B, of 1.10 Å in the ab plane, at 1.04 eV; one from form B to form C, in which 3 atoms move, but not in step, by 3.14, 2.78 and 1.66 Å, at 1.56 eV. A saddle that is given only for the smaller cell couldn't be followed into the larger. Of 40 candidate hops, 24 were followed to a saddle, and 9 of those proved to be several hops in a row. The search dropped 1 of the 40 beforehand, for lying over about 5 eV halfway or for sliding to another resting place. As the potential relaxes them, without DFT, the hops that it followed to a saddle cross the crystal along c at 0.42 eV, which fails a check and may be far off. That figure doesn't count as a value. Every barrier, place, length and energy here, but the perfect crystal's, comes from structures that the learned potential relaxed and DFT didn't. The potential's own figures are also in doubt, since the interstitial's forms shift against each other by 2.03 eV between supercells of 56 and 224 atoms. Within one search, any second potential only recalculates the energies, with no atom moved, and its figures aren't given here.", "The remaining notes are on the crystal's structure and ground state.", "The crystal lies 143 meV per atom above another structure of this formula, one from the Materials Project in space group I4/mmm."]}, "run_times": {"this_calculation": ["The learned potential PET-MAD, relaxations and nudged elastic bands for an interstitial's hops, then single points of the smaller cell in PET-OMat (57 atoms, at least 24 paths, minima and saddles relaxed again with 225 atoms): 87 min on 16 vCPUs (AMD EPYC)."]}}